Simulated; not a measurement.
{"formula": "CaCuP", "space_group": "P6_3/mmc", "property": "point defect", "of": {"defect": "Cu on Ca's site"}, "method": {"name": "HSE06 supercell at one k-point, with the atoms held where r²SCAN left them after a search in PBEsol, and corrected for its size", "program": "VASP 6.6.1, with our DFT code for the band gap and the permittivities, and pydefect 0.10.1 for the correction", "known_error": "This sort of defect wasn't checked systematically, but donors' levels deeper than 0.1 eV were 0.3 eV from measured ones on average, and anion vacancies' 0.5 eV; those tests had no host whose gap r²SCAN closes."}, "notes": ["Charges from +1 to −3 were calculated, in a supercell of 48 atoms whose images lie 10.5 Å apart. There, at one mean-value k-point, away from Γ, VASP relaxed 13 defect structures with PBEsol, and then, with r²SCAN, the best at each charge that the defect held. A relaxation stops, often at its first step in the second functional, once it is predicted to gain under 4 meV more in the first or 8 meV in the second, and that gain is counted. One that runs out of steps may have up to 50 meV left. The size correction (after Kumagai and Oba) uses a static permittivity of 16.1 to 19.3 by axis, from our DFT code's perturbation theory with r²SCAN. That functional gives this crystal next to no gap, so the permittivity is a rough one, from a coarse k-mesh that avoids the points of high symmetry, and with the response to a field in HSE06.", "Where Cu has a partly filled d or f shell, its levels are less sure, since its structures and spins are r²SCAN's, and a hybrid too can misplace such a shell.", "A shallow level's depth isn't the hybrid's own, since the model takes its mass and permittivity from the study in r²SCAN."], "caution": "Some of these results are doubtful; see the notes after them.", "structure": {"cell": {"a": 4.01, "c": 7.895}, "sites": [["Ca", "2a", 0, 0, 0], ["Cu", "2c", "1/3", "2/3", 0.25], ["P", "2d", "1/3", "2/3", 0.75]], "relaxed_in": "r²SCAN", "starting_structure": "a calculated one from the Materials Project"}, "values": {"host_band_gap_eV": 0.41, "stable_charges": [0, -1], "transition_levels": [{"charges": "0/-1", "above_valence_band_eV": 0.01, "below_conduction_band_eV": 0.4, "kind": "shallow acceptor"}]}, "ground_state": {"method": "r²SCAN", "program": "our DFT code", "energy_above_hull_meV_per_atom": 0, "magnetic_order": "none"}, "notes_on_the_results": {"notes": ["VASP then ran HSE06 on two of the defect's structures and on the perfect cell, with the atoms held. Those are the states that were stable in r²SCAN or might become so, and the hybrid hasn't tested any other charge. The valence-band top is the perfect cell's highest level, moved by r²SCAN's step from its k-point to the true top, and the gap of 0.4 eV is HSE06's by our DFT code.", "As the Fermi level rises through the gap, the defect's charge goes from 0 to −1. (0/−1) is shallow: no deeper state of its hole was found, and a hydrogen-like model with a calculated band mass of 0.23 free-electron masses binds it by roughly 0.011 eV. No positive state was found to be stable in the gap.", "Counting from the valence-band top, the study from r²SCAN's energies, in the same gap, has (0/−1) shallow, about 0.011 eV from the valence-band top by a hydrogen-like model.", "At a charge of −1, it has 3 P at 2.37 to 3.24 Å, 4 Cu at 2.47 to 3.19 Å and 5 Ca at 2.97 to 4.09 Å, where Ca had 6 Cu at 3.04 Å, 6 P at 3.04 Å and 8 Ca at 3.95 to 4.01 Å (of which 3 Ca are now 4.62 to 5.07 Å away, 2 Cu are now 3.79 to 3.83 Å away and 3 P are now 3.34 to 3.95 Å away), and lies 1.1 Å off the site.", "In HSE06 some of the charge is in a band at a charge of 0, so that state is left out.", "These further numbers aren't settled. A state at a charge of 0 isn't counted, since some of the charge is in a band. If it is counted, then by HSE06's own states, at 0 and −1, (0/−1) lies 0.29 eV inside the valence band. The energy of so spread a hole depends on the cell. At its one k-point, the perfect crystal's highest filled level lies 0.62 eV below the valence-band top, and the hole gains up to 0.15 eV by exchange with itself.", "With so narrow a gap in r²SCAN the bands are far from parabolic, so the band mass is rough, and so is a shallow level's depth. Only the nearest neighbours are listed, so longer bonds may be left out.", "In r²SCAN the crystal's bands meet or nearly do, so its step to the valence-band top is rough.", "The remaining notes are on the crystal's structure and ground state.", "The ground state's bands, in r²SCAN, touch or overlap only slightly, and that functional can close a real gap."]}, "run_times": {"this_property": ["Our DFT code, r²SCAN single point (6 atoms, 108 k-points): 5 s on 4 vCPUs (AMD EPYC).", "Our DFT code, HSE06 single point with band energies (6 atoms, 196 k-points, bands at 2 k-points): 32 s on 16 vCPUs (AMD EPYC).", "Our DFT code, r²SCAN single point with band energies (6 atoms, 196 k-points, bands at 4 k-points): 7 s on 4 vCPUs (AMD EPYC).", "Our DFT code, r²SCAN DFPT permittivity and Born charges with their ground state (6 atoms, 108 k-points): 2.4 min on 4 vCPUs (AMD EPYC).", "Our DFT code, HSE06 DFPT permittivity and Born charges with their ground state (6 atoms, 108 k-points): 12 min on 16 vCPUs (AMD EPYC).", "Our DFT code, r²SCAN DFPT Γ-point phonons with their ground state (6 atoms, 108 k-points): 7.9 min on 4 vCPUs (AMD EPYC).", "pydefect, finite-size charge corrections, 13 runs: 2 to 3 s each on 4 vCPUs, summing to 32 s.", "Its runs, timed or not, include those on the perfect crystal, and the semilocal search for the defect's structures."]}}